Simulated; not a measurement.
{"material": "amorphous Ta₀.₈Al₀.₂O₂.₃ on 4H-SiC", "family": "amorphous insulators on GaN and silicon carbide", "design": {"channel": "4H-SiC", "host": "Ta", "guest": "Al", "share": 0.2, "nitrogen": 0}, "what": "one cell of amorphous Ta₀.₈Al₀.₂O₂.₃", "formula": "Al6Ta24O69", "method": "Quenched from the melt with the learned potential PET-MAD, which also gave the vibrations, and relaxed with its cell in r²SCAN (our DFT code). The gap with vibrations is from one snapshot, so its difference from the gap at rest is noisy. A gap is at Γ. It passes over one filled level for every 20 anions, and up to as many empty ones that are spread over fewer than ten atoms. The optical permittivity is from r²SCAN in VASP.", "check_against_measurements": {"summary": "Barriers for holes were compared with 18 photoemission values from three groups, mostly of simple oxides on GaN. A change of insulator within one group's values was 0.63 eV off, against 1.03 eV for predicting no change, but among the metal oxides alone it was hardly better than predicting no change. Barriers for electrons failed the same check (1.6 eV off, no better than no change), and oxynitrides, the interface's own dipole and the other properties are unchecked.", "properties": {"barrier for holes": {"bar": "missed, with an error in a change of 0.63 eV, where 0.5 was allowed and predicting no change gives 1.03", "least_change_taken_as_resolved": "0.65 eV"}}, "failed": {"barrier for electrons": "an error in a change of 1.63 eV, against a bar of 0.50 and 1.60 for predicting no change"}}, "known_limit": "Against 12 measured cases on GaN and SiC, ten of this method's conduction edges were within about 0.8 eV, as often high as low. MgO's was about 3 eV too low, and that of an oxide of Al and Ti 1.5 eV too high. So a change in the barrier for electrons between insulators was no better than predicting none.", "caveats": ["By our own rule, a cell is partly crystallised if its cations' strongest Bragg peak is over half a perfect crystal's. Glassy ones have 0.15 to 0.4 of it, and some lie between.", "The hybrid's gaps of these glasses can miss those of real films by about 2 eV either way. Silica's is 9.9 eV against a measured 8.9 (Afanas'ev and Stesmans, 2000), and MgO's barriers on GaN are 2.3 eV for holes and 0.1 for electrons, against a measured 1.2 and 2.8 (Supardan and colleagues, 2019)."], "quench_ps": 14.1, "partly_crystallised": false, "density_g_cm3": 6.517, "optical_permittivity_zz": 3.92, "gap_ev": {"r2scan": 3.909, "hse06": 4.992, "dielectric_dependent_pbe0": 5.809, "dielectric_dependent_pbe0_with_vibrations": 5.353}, "cations": {"Al": {"anions_around": 4.5, "median_bond_angstrom": 1.813}, "Ta": {"anions_around": 5.5, "median_bond_angstrom": 1.95}}, "largest_force_left_ev_angstrom": 0.035, "structure_from_learned_potential": {"lattice_angstrom": [[11.316, 0.0, 0.0], [0.0, 11.316, 0.0], [0.0, 0.0, 11.316]], "sites_fractional": [["O", 0.1936, 0.6296, 0.1773], ["Ta", 0.5167, 0.1138, 0.586], ["Ta", 0.7961, 0.5519, 0.1201], ["O", 0.8367, 0.1404, 0.0062], ["O", 0.8988, 0.8737, 0.6817], ["O", 0.1766, 0.2762, 0.7233], ["O", 0.7246, 0.5539, 0.9759], ["Al", 0.3941, 0.4256, 0.3047], ["O", 0.5247, 0.7283, 0.1415], ["O", 0.6636, 0.6275, 0.4061], ["Ta", 0.2316, 0.2432, 0.1258], ["O", 0.0274, 0.0928, 0.6959], ["O", 0.8476, 0.3677, 0.0905], ["O", 0.4453, 0.9203, 0.8498], ["O", 0.3296, 0.82, 0.2208], ["Ta", 0.0526, 0.8669, 0.6109], ["O", 0.8714, 0.1387, 0.2334], ["O", 0.8272, 0.4918, 0.5018], ["Ta", 0.964, 0.1776, 0.5707], ["O", 0.7473, 0.3124, 0.863], ["O", 0.7032, 0.8568, 0.8751], ["Ta", 0.6373, 0.8083, 0.2233], ["O", 0.4875, 0.5555, 0.8793], ["O", 0.5659, 0.1567, 0.7359], ["Ta", 0.737, 0.8937, 0.7138], ["O", 0.9839, 0.3396, 0.601], ["O", 0.5965, 0.131, 0.4386], ["O", 0.2994, 0.7107, 0.4516], ["Ta", 0.3251, 0.585, 0.8309], ["O", 0.5202, 0.8111, 0.3749], ["Ta", 0.7315, 0.9915, 0.9782], ["O", 0.0693, 0.5898, 0.3747], ["O", 0.5372, 0.3678, 0.7556], ["O", 0.4053, 0.2996, 0.2017], ["O", 0.4264, 0.2579, 0.5617], ["O", 0.0847, 0.1619, 0.453], ["O", 0.38, 0.1354, 0.0533], ["Ta", 0.5729, 0.7159, 0.5195], ["O", 0.6392, 0.9251, 0.1047], ["O", 0.2371, 0.1385, 0.259], ["O", 0.2937, 0.0808, 0.8322], ["Ta", 0.7357, 0.103, 0.347], ["Al", 0.8772, 0.2973, 0.2317], ["O", 0.2007, 0.3976, 0.174], ["O", 0.5007, 0.581, 0.5675], ["Ta", 0.1923, 0.589, 0.4838], ["Ta", 0.9761, 0.0589, 0.0977], ["O", 0.2132, 0.2539, 0.9601], ["Ta", 0.0812, 0.5127, 0.2259], ["O", 0.1797, 0.503, 0.8604], ["O", 0.3047, 0.7209, 0.7448], ["Ta", 0.0846, 0.4167, 0.7491], ["O", 0.634, 0.1654, 0.206], ["O", 0.0631, 0.2058, 0.1259], ["Ta", 0.145, 0.1569, 0.8386], ["O", 0.8675, 0.9307, 0.0536], ["O", 0.5184, 0.4154, 0.4014], ["O", 0.2775, 0.9548, 0.4113], ["O", 0.3862, 0.0209, 0.6117], ["O", 0.7, 0.4832, 0.2321], ["Ta", 0.3504, 0.6772, 0.1404], ["Ta", 0.6869, 0.4505, 0.4025], ["O", 0.0643, 0.0521, 0.9537], ["Ta", 0.1475, 0.0366, 0.3568], ["O", 0.9634, 0.5721, 0.1241], ["Al", 0.872, 0.2868, 0.9567], ["O", 0.7657, 0.0501, 0.8082], ["Ta", 0.4781, 0.41, 0.6053], ["Al", 0.4269, 0.0613, 0.9178], ["O", 0.8468, 0.0995, 0.4754], ["Al", 0.3582, 0.8296, 0.3705], ["Ta", 0.3565, 0.8859, 0.7152], ["Ta", 0.8162, 0.4202, 0.6488], ["O", 0.8031, 0.2415, 0.6523], ["O", 0.2819, 0.467, 0.4101], ["O", 0.6506, 0.3877, 0.567], ["O", 0.7158, 0.9433, 0.3207], ["Ta", 0.5252, 0.2219, 0.1016], ["O", 0.4605, 0.8134, 0.6089], ["O", 0.578, 0.1021, 0.9694], ["Ta", 0.6198, 0.4556, 0.8737], ["O", 0.1468, 0.5046, 0.6208], ["O", 0.6923, 0.7516, 0.6305], ["O", 0.1875, 0.9115, 0.6954], ["O", 0.7641, 0.7092, 0.1815], ["Al", 0.7128, 0.191, 0.7696], ["O", 0.4133, 0.5442, 0.2119], ["O", 0.3556, 0.4769, 0.6998], ["O", 0.3212, 0.6732, 0.9774], ["O", 0.711, 0.5146, 0.7445], ["O", 0.766, 0.3044, 0.3491], ["O", 0.6436, 0.9829, 0.6139], ["O", 0.5701, 0.3519, 0.0133], ["O", 0.0876, 0.7173, 0.5736], ["O", 0.0022, 0.2901, 0.8674], ["O", 0.0431, 0.9369, 0.4662], ["O", 0.9323, 0.4891, 0.7545], ["O", 0.9891, 0.3858, 0.2838], ["O", 0.0614, 0.9801, 0.2217]]}, "structure_after_r2scan": {"lattice_angstrom": [[10.992, 0.297, 0.409], [0.297, 11.249, -0.264], [0.409, -0.264, 11.587]], "sites_fractional": [["O", 0.1667, 0.643, 0.2193], ["Ta", 0.5194, 0.1252, 0.5926], ["Ta", 0.8023, 0.5389, 0.1276], ["O", 0.8505, 0.1294, 0.994], ["O", 0.8817, 0.8613, 0.6452], ["O", 0.1888, 0.2622, 0.7209], ["O", 0.747, 0.5408, 0.9783], ["Al", 0.3892, 0.4362, 0.2969], ["O", 0.4806, 0.7763, 0.1445], ["O", 0.6766, 0.6126, 0.4217], ["Ta", 0.2373, 0.2403, 0.1236], ["O", 0.0033, 0.0605, 0.6475], ["O", 0.8622, 0.3572, 0.0926], ["O", 0.5, 0.9317, 0.805], ["O", 0.2823, 0.8414, 0.2751], ["Ta", 0.0544, 0.8809, 0.6077], ["O", 0.8756, 0.1181, 0.2172], ["O", 0.8341, 0.4662, 0.4951], ["Ta", 0.9566, 0.1637, 0.5404], ["O", 0.7509, 0.3113, 0.8679], ["O", 0.7352, 0.8481, 0.8654], ["Ta", 0.6189, 0.8234, 0.2093], ["O", 0.4795, 0.5684, 0.9065], ["O", 0.5476, 0.1566, 0.7582], ["Ta", 0.7228, 0.8945, 0.7083], ["O", 0.9873, 0.3177, 0.5993], ["O", 0.5846, 0.1459, 0.4373], ["O", 0.2956, 0.695, 0.4443], ["Ta", 0.312, 0.6102, 0.865], ["O", 0.5209, 0.7959, 0.3716], ["Ta", 0.7508, 0.9848, 0.9665], ["O", 0.0388, 0.5917, 0.4165], ["O", 0.5415, 0.369, 0.778], ["O", 0.3975, 0.3044, 0.1976], ["O", 0.4237, 0.2784, 0.5893], ["O", 0.0793, 0.1302, 0.4194], ["O", 0.3941, 0.1515, 0.03], ["Ta", 0.5615, 0.706, 0.5149], ["O", 0.6461, 0.9295, 0.0877], ["O", 0.2515, 0.1214, 0.2359], ["O", 0.3141, 0.0629, 0.8315], ["Ta", 0.7239, 0.1086, 0.3327], ["Al", 0.9124, 0.2749, 0.2167], ["O", 0.1925, 0.3996, 0.1591], ["O", 0.4817, 0.5793, 0.569], ["Ta", 0.1761, 0.5953, 0.4993], ["Ta", 0.9907, 0.0374, 0.0911], ["O", 0.2226, 0.2625, 0.9579], ["Ta", 0.0843, 0.5021, 0.2702], ["O", 0.1602, 0.521, 0.856], ["O", 0.3226, 0.7519, 0.7902], ["Ta", 0.0924, 0.4149, 0.7462], ["O", 0.6308, 0.1697, 0.2006], ["O", 0.0614, 0.2037, 0.1291], ["Ta", 0.1626, 0.1655, 0.849], ["O", 0.8886, 0.9171, 0.04], ["O", 0.5151, 0.415, 0.3826], ["O", 0.3107, 0.9873, 0.4252], ["O", 0.3888, 0.0403, 0.6162], ["O", 0.6967, 0.4809, 0.2353], ["Ta", 0.3186, 0.6969, 0.1745], ["Ta", 0.6832, 0.4361, 0.3983], ["O", 0.0841, 0.0506, 0.9449], ["Ta", 0.182, 0.0049, 0.3316], ["O", 0.959, 0.5612, 0.1717], ["Al", 0.8733, 0.2777, 0.9551], ["O", 0.7634, 0.0471, 0.7987], ["Ta", 0.4813, 0.4198, 0.6414], ["Al", 0.4678, 0.0797, 0.8803], ["O", 0.834, 0.0981, 0.4527], ["Al", 0.3595, 0.8347, 0.4154], ["Ta", 0.3576, 0.9038, 0.7194], ["Ta", 0.8183, 0.4112, 0.6402], ["O", 0.785, 0.238, 0.6483], ["O", 0.2417, 0.4682, 0.373], ["O", 0.6448, 0.3901, 0.5632], ["O", 0.6945, 0.9488, 0.3041], ["Ta", 0.5328, 0.2292, 0.0931], ["O", 0.416, 0.8239, 0.5743], ["O", 0.6034, 0.1107, 0.9637], ["Ta", 0.6252, 0.4695, 0.8878], ["O", 0.1702, 0.4788, 0.6138], ["O", 0.6534, 0.7588, 0.6343], ["O", 0.185, 0.926, 0.699], ["O", 0.7369, 0.7033, 0.1721], ["Al", 0.7035, 0.1932, 0.7775], ["O", 0.4069, 0.5632, 0.2166], ["O", 0.3561, 0.5033, 0.7354], ["O", 0.2834, 0.6826, 0.0174], ["O", 0.7052, 0.5145, 0.7463], ["O", 0.7725, 0.2936, 0.3324], ["O", 0.6487, 0.9998, 0.6062], ["O", 0.5737, 0.3658, 0.0215], ["O", 0.1018, 0.7176, 0.6113], ["O", 0.0087, 0.2854, 0.8638], ["O", 0.0843, 0.9016, 0.4544], ["O", 0.9353, 0.4853, 0.7393], ["O", 0.9947, 0.3691, 0.3011], ["O", 0.0864, 0.9602, 0.1937]]}, "run_times": ["r²SCAN and HSE06 on the channel's crystal in our DFT code (8 atoms): 8 s on 16 vCPUs (Intel Xeon).", "melt, quench and vibrations of the glass with PET-MAD, 6 runs (99 atoms): 953 to 1,958 s each on 4 vCPUs (AMD EPYC, Intel Xeon).", "r²SCAN relaxation of the glass in our DFT code, 6 runs (99 atoms): 158 to 726 s each on 16 vCPUs (AMD EPYC, Intel Xeon).", "levels of the glass in our DFT code, once with HSE06 and twice with dielectric-dependent PBE0, 6 runs (99 atoms): 234 to 569 s each on 16 vCPUs (AMD EPYC, Intel Xeon).", "melt and quench of the insulator on the channel with PET-MAD, 10 runs (279 atoms): 725 to 3,157 s each on 16 vCPUs (AMD EPYC, Intel Xeon).", "r²SCAN relaxation of the stack in our DFT code, 10 runs (375 atoms): 165 to 939 s each on 16 vCPUs (AMD EPYC, Intel Xeon)."]}